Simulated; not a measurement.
{"formula": "Rb3HI2", "space_group": "P-3m1", "property": "band gap", "method": {"name": "HSE06, without phonons or spin–orbit coupling, but for the values that name the coupling", "program": "dft"}, "notes": ["The change that spin–orbit coupling makes to the gap is from HSE06 made self-consistent with it."], "structure": {"cell": {"a": 4.853, "c": 12.091}, "sites": [["Rb", "1a", 0, 0, 0], ["Rb", "2d", "1/3", "2/3", 0.3743], ["H", "1b", 0, 0, 0.5], ["I", "2d", "1/3", "2/3", 0.8127]], "relaxed_in": "r²SCAN+rVV10", "starting_structure": "a calculated one from the Open Quantum Materials Database"}, "values": {"band_gap_eV": 4.31, "gap_type": "indirect", "valence_top_at": "H", "conduction_bottom_at": "A", "least_direct_gap_eV": 4.53, "least_direct_gap_at": "A", "band_gap_with_spin_orbit_eV": 4.31, "least_direct_gap_with_spin_orbit_eV": 4.46}, "ground_state": {"method": "r²SCAN+rVV10", "program": "dft", "energy_above_hull_meV_per_atom": 38, "band_gap_eV": 3.73, "band_gap_with_spin_orbit_eV": 3.73, "magnetic_order": "none"}, "notes_on_the_results": {"on_the_method": {"known_error": "In our tests on ten ionic halides to which it gave 4 to 6 eV, HSE06 was 1.1 to 2.6 eV narrower than the measured band gap."}}, "run_times": {"this_property": ["HSE06 single point with band energies, 2 runs (6 atoms, 36 k-points): 13 s (bands at 3 k-points) and 20 s (bands at 2 k-points) on 16 vCPUs (Intel Xeon).", "HSE06+SOC single point with band energies (6 atoms, 36 k-points, bands at 2 k-points): 92 s on 16 vCPUs (Intel Xeon).", "Together these used 33 vCPU-minutes."]}}